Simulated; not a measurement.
{"formula": "TaNi7Pt4", "space_group": "P-1", "property": "Bader charges", "method": {"name": "r²SCAN, with Bader's analysis of the density", "program": "our DFT code", "known_error": "In our tests on over 100 crystals, our DFT code's and VASP's mean charges of an element differed by 0.01 e in the median, and by about 0.3 e at most, in perchlorates, where our DFT code's match a calculation with all the electrons."}, "notes": ["Sites are numbered by element in the order of the structure's list, and are given only where an element's atoms differ by 0.05 e or more.", "A Bader charge is not an oxidation state: in a salt it's usually smaller, and in an alloy it also counts how the atoms share the space.", "Our own script averages the atoms' charges, and gives any maximum of the density on a bond between two like atoms of a non-metal or metalloid to those atoms.", "Electrons between the atoms, as in an electride, count as an atom's unless the density has a maximum there.", "The values leave out spin–orbit coupling.", "The remaining notes are on the crystal's structure and ground state.", "r²SCAN can give a metal moments that are too large, or that the real one lacks, and can choose the wrong order."], "structure": {"cell": {"a": 5.236, "b": 5.833, "c": 5.878, "alpha": 73.19, "beta": 78.44, "gamma": 63.99}, "sites": [["Ta", "1a", 0, 0, 0], ["Ni", "1d", 0.5, 0, 0], ["Ni", "2i", 0.0936, 0.1619, 0.3264], ["Ni", "2i", 0.2573, 0.4982, 0.0017], ["Ni", "2i", 0.3363, 0.6751, 0.3195], ["Pt", "2i", 0.1593, 0.3462, 0.6822], ["Pt", "2i", 0.4133, 0.8226, 0.6692]], "relaxed_in": "r²SCAN", "starting_structure": "a calculated one from the Alexandria database"}, "values": {"mean_charges_e": {"Ta": 1.57, "Ni": 0.14, "Pt": -0.63}, "charges_of_unlike_sites_e": {"Ni1": 0.04, "Ni2": 0.14, "Ni3": 0.21, "Ni4": 0.1}, "mean_basin_volumes_Å3": {"Ta": 11.8, "Ni": 10.7, "Pt": 16.8}}, "ground_state": {"method": "r²SCAN", "program": "our DFT code", "energy_above_hull_meV_per_atom": 76, "magnetic_order": "ferromagnetic"}, "run_times": {"this_property": ["Our DFT code, r²SCAN single point with Bader charges (12 atoms, 648 k-points, spin-polarised): 4.5 min on 16 vCPUs (Intel Xeon)."]}}